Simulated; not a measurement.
{"material": "amorphous Hf₄₂Ti₃₁Ta₂₇ oxide", "family": "amorphous high-κ oxides", "design": {"base": "Hf", "second": "Ta", "second_percent": 27, "third": "Ti", "third_percent": 31, "fourth": null, "fourth_percent": 0, "nitrogen": 0}, "nominal_atomic_percent": {"Hf": 13.4, "O": 68.1, "Ta": 8.61, "Ti": 9.89}, "method": "One cell of this glass, which learned potentials quenched from the melt and DFT then relaxed. One cell's values scatter about the glass's. Springs kept the hot anions from pairing. So fast a quench leaves more disorder than a real glass has, and the composition may really crystallise or unmix. VASP then calculated the cells in r²SCAN+rVV10 at one k-point, without spin. A learned potential proposes how the ions follow a strain or a field, and directions in which it slides are pinned. That can leave one cell's modulus a fifth too high. The moduli are Voigt's averages, an upper bound. Neighbours are counted within 1.32 times the cation's usual distance to its three nearest anions, and their means are over the cations. The mean bond length averages each kind of bond's median. The formation energy is from the elements' crystals and molecules, with no correction. The electrons' responses are plain r²SCAN's. The spectrum is of independent electrons on a finer mesh, with the empty bands raised by HSE06's shift. Tauc's line is fitted where α is 30,000 to 200,000 per cm, and no gap is given where it ends well below the cells' lowest transitions. The index is at 633 nm, from ε∞ in a finite field, with that spectrum's dispersion.", "check_against_measurements": {"summary": "Against measurements on dense films and bulk glasses of oxides and oxynitrides, this method's mean error, and its root-mean-square error in a change, were: density 1% low and 5% (45 cases); Young's modulus 18% low and 21% (29 cases); index 1% high and 3% (34 cases); dielectric constant κ 3% low and 37% (76 cases); Tauc gap 13% low and 23% (31 cases, and 1 with no value). Over amorphous materials of all sorts, they were 1% high and 2% for 50 bond lengths, and 1% high and 13% for 53 coordination numbers. No formation energy or thermal conductivity was compared.", "properties": {"density": {"bar": "met", "least_change_taken_as_resolved": "12%"}, "Young's modulus": {"bar": "missed, with an error in a change of 21% (23% among films), against a bar of 11% and 64% for predicting no change", "least_change_taken_as_resolved": "26%"}, "refractive index": {"bar": "missed, with an error in a change of 4.1% among films, against a bar of 3.5% and 19% for predicting no change", "least_change_taken_as_resolved": "7%"}, "dielectric constant κ": {"bar": "missed, with an error in a change of 37% (45% among films), against a bar of 15% and 90% for predicting no change", "least_change_taken_as_resolved": "57%"}, "Tauc gap": {"bar": "missed, with an error in a change of 23%, against a bar of 9% and 39% for predicting no change", "least_change_taken_as_resolved": "26%"}, "mean bond length": {"bar": "missed, with an error in a change of 2.7% among films, against a bar of 2% and 22% for predicting no change", "least_change_taken_as_resolved": "4%"}, "mean coordination number": {"bar": "missed, with an error in a change of 13% (15% among films), against a bar of 10% and 69% for predicting no change", "least_change_taken_as_resolved": "17%"}}}, "atoms_in_the_cell": {"Hf": 14, "O": 68, "Ta": 8, "Ti": 10}, "density_g_per_cm3": 7.681, "youngs_modulus_gpa": 138.83, "mean_coordination": 6.281, "mean_bond_length_angstrom": 2.045, "formation_energy_ev_per_atom": -3.413, "static_dielectric_constant": 21.416, "refractive_index": 2.213, "tauc_gap_ev": 4.475, "bulk_modulus_gpa": 110.147, "shear_modulus_gpa": 53.813, "electronic_dielectric_constant": 4.699, "hse06_gap_between_levels_at_gamma_ev": 4.491, "failures": [], "structure_from_the_learned_potential": {"cubic_cell_side_angstrom": 10.629, "positions_angstrom": {"Hf": [[3.587, 8.587, 2.878], [10.184, 5.252, 1.643], [1.835, 10.527, 5.306], [8.533, 4.292, 7.495], [6.611, 7.406, 7.866], [0.19, 3.082, 5.098], [4.894, 6.443, 4.858], [4.771, 5.121, 8.826], [2.694, 4.478, 3.144], [6.947, 6.529, 2.232], [4.001, 1.526, 3.139], [4.258, 1.488, 9.76], [5.471, 2.359, 6.389], [0.747, 5.953, 8.687]], "O": [[8.452, 2.201, 4.193], [2.712, 9.252, 6.781], [6.748, 5.364, 8.197], [10.31, 1.555, 9.632], [10.528, 4.12, 8.669], [1.478, 0.824, 7.533], [5.647, 2.021, 4.321], [1.477, 4.663, 1.691], [4.145, 8.413, 4.938], [7.867, 2.894, 8.769], [8.594, 6.595, 0.909], [9.752, 2.412, 6.863], [6.204, 5.241, 3.831], [6.626, 1.78, 0.28], [1.373, 4.829, 4.79], [2.813, 6.609, 3.81], [1.09, 10.087, 10.156], [6.638, 7.067, 5.793], [2.862, 10.5, 3.499], [5.161, 7.095, 9.443], [6.305, 9.653, 5.201], [1.601, 3.309, 6.737], [1.451, 6.383, 6.662], [4.408, 1.169, 1.149], [10.075, 8.874, 0.799], [8.6, 0.331, 8.113], [2.386, 2.552, 3.821], [0.365, 8.057, 8.711], [9.724, 7.534, 5.507], [7.267, 1.209, 6.126], [4.258, 3.642, 7.372], [8.504, 5.339, 3.056], [4.304, 6.172, 6.889], [4.405, 9.135, 0.969], [2.633, 5.167, 8.583], [9.242, 4.461, 5.475], [2.411, 2.359, 9.548], [6.86, 8.586, 1.138], [0.276, 1.062, 5.055], [8.145, 7.87, 9.134], [7.702, 0.618, 2.365], [5.477, 10.456, 2.99], [4.803, 3.517, 10.054], [6.104, 5.238, 0.854], [5.663, 1.509, 8.217], [0.016, 9.662, 6.903], [10.268, 3.432, 3.119], [10.276, 0.979, 1.712], [7.88, 7.935, 3.374], [7.17, 3.217, 2.421], [3.994, 0.724, 5.868], [4.326, 3.524, 2.29], [2.053, 8.14, 1.685], [5.144, 7.283, 2.893], [3.369, 10.42, 9.042], [2.621, 8.127, 9.524], [8.681, 10.198, 4.808], [9.256, 3.588, 0.82], [5.255, 8.937, 7.762], [3.946, 4.568, 4.977], [0.091, 6.606, 3.091], [9.475, 6.153, 7.731], [8.008, 8.748, 6.983], [1.353, 8.736, 4.521], [0.483, 6.375, 0.021], [6.901, 3.839, 6.071], [5.71, 10.336, 9.899], [8.21, 10.442, 10.592]], "Ta": [[2.775, 4.861, 6.5], [0.899, 2.412, 8.508], [7.051, 0.535, 4.226], [0.877, 6.945, 4.674], [1.636, 9.621, 8.291], [9.013, 2.341, 2.158], [7.69, 4.091, 4.253], [6.227, 10.479, 1.135]], "Ti": [[7.946, 8.376, 5.03], [4.653, 9.614, 6.191], [4.377, 8.837, 9.751], [5.775, 3.537, 1.111], [10.073, 0.136, 0.17], [7.349, 1.262, 9.151], [8.419, 8.27, 0.208], [1.133, 8.166, 0.234], [9.134, 0.655, 6.46], [9.61, 8.067, 7.35]]}}, "structure_relaxed_by_dft": {"cubic_cell_side_angstrom": 10.603, "positions_angstrom": {"Hf": [[3.567, 8.576, 2.888], [10.152, 5.221, 1.616], [1.813, 10.486, 5.289], [8.512, 4.29, 7.475], [6.599, 7.372, 7.826], [0.224, 3.064, 5.08], [4.888, 6.416, 4.84], [4.755, 5.115, 8.839], [2.675, 4.476, 3.126], [6.925, 6.527, 2.222], [3.965, 1.527, 3.149], [4.254, 1.489, 9.737], [5.454, 2.368, 6.37], [0.754, 5.94, 8.664]], "O": [[8.41, 2.187, 4.191], [2.713, 9.241, 6.762], [6.726, 5.345, 8.177], [10.272, 1.549, 9.619], [10.501, 4.119, 8.641], [1.47, 0.826, 7.509], [5.633, 2.041, 4.299], [1.468, 4.602, 1.655], [4.135, 8.392, 4.938], [7.863, 2.88, 8.741], [8.567, 6.569, 0.871], [9.73, 2.414, 6.844], [6.19, 5.23, 3.802], [6.567, 1.783, 0.268], [1.38, 4.826, 4.783], [2.845, 6.572, 3.801], [1.103, 10.06, 10.134], [6.645, 7.04, 5.761], [2.829, 10.482, 3.479], [5.152, 7.084, 9.425], [6.293, 9.615, 5.196], [1.606, 3.3, 6.731], [1.45, 6.359, 6.648], [4.384, 1.153, 1.157], [10.048, 8.846, 0.785], [8.588, 0.315, 8.085], [2.343, 2.559, 3.851], [0.358, 8.037, 8.7], [9.726, 7.512, 5.488], [7.231, 1.207, 6.118], [4.252, 3.637, 7.381], [8.484, 5.335, 3.015], [4.313, 6.17, 6.873], [4.387, 9.128, 0.974], [2.637, 5.173, 8.579], [9.242, 4.46, 5.462], [2.402, 2.35, 9.539], [6.833, 8.57, 1.142], [0.253, 1.049, 5.05], [8.109, 7.891, 9.101], [7.657, 0.616, 2.358], [5.429, 10.43, 3.012], [4.776, 3.508, 10.043], [6.072, 5.234, 0.844], [5.652, 1.51, 8.194], [0.039, 9.627, 6.868], [10.211, 3.435, 3.128], [10.262, 0.963, 1.737], [7.903, 7.923, 3.343], [7.15, 3.215, 2.405], [3.989, 0.737, 5.818], [4.294, 3.51, 2.296], [2.055, 8.094, 1.687], [5.152, 7.302, 2.906], [3.368, 10.391, 9.017], [2.61, 8.099, 9.491], [8.662, 10.18, 4.785], [9.222, 3.554, 0.804], [5.252, 8.905, 7.741], [3.948, 4.533, 4.973], [0.114, 6.546, 3.074], [9.435, 6.156, 7.715], [7.99, 8.728, 6.947], [1.386, 8.694, 4.488], [0.486, 6.35, 0.022], [6.89, 3.834, 6.048], [5.701, 10.302, 9.868], [8.194, 10.458, 10.574]], "Ta": [[2.786, 4.843, 6.495], [0.892, 2.405, 8.491], [7.003, 0.529, 4.226], [0.869, 6.909, 4.673], [1.632, 9.596, 8.277], [8.982, 2.314, 2.159], [7.696, 4.084, 4.234], [6.183, 10.456, 1.143]], "Ti": [[7.941, 8.352, 5.003], [4.63, 9.59, 6.185], [4.377, 8.819, 9.725], [5.749, 3.531, 1.116], [10.059, 0.133, 0.185], [7.348, 1.247, 9.131], [8.388, 8.251, 0.213], [1.139, 8.136, 0.234], [9.115, 0.657, 6.426], [9.587, 8.053, 7.342]]}}, "run_times": ["melt and quench on the learned potential PET-MAD-S 1.6 (with VASP's single points, to correct its pressure), 6 runs (97 to 101 atoms): 7,148 to 10,676 s each on 4 vCPUs (AMD EPYC).", "r²SCAN+rVV10 relaxation in VASP, 6 runs (97 to 101 atoms): 486 to 4,263 s each on 16 vCPUs (AMD EPYC, Intel Xeon).", "r²SCAN response to a field in VASP, 4 runs (97 to 101 atoms): 903 to 2,137 s each on 16 vCPUs (AMD EPYC, Intel Xeon).", "r²SCAN+rVV10 force constants in VASP, 4 runs (97 to 101 atoms): 569 to 2,149 s each on 16 vCPUs (AMD EPYC, Intel Xeon).", "r²SCAN+rVV10 elastic constants in VASP, 5 runs (97 to 101 atoms): 926 to 1,771 s each on 16 vCPUs (AMD EPYC, Intel Xeon).", "HSE06 levels in VASP, 4 runs (97 to 101 atoms): 177 to 321 s each on 16 vCPUs (AMD EPYC).", "r²SCAN optical spectrum in VASP, 4 runs (97 to 101 atoms): 550 to 977 s each on 16 vCPUs (AMD EPYC, Intel Xeon).", "r²SCAN+rVV10 elastic constants in VASP, with no result: 1,001 s on 16 vCPUs (Intel Xeon)."]}